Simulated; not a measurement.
{"material": "amorphous SiO₂/largely crystalline HfO₂ with an oxide layer of 50% Cs and 50% Hg", "family": "dipole layers between amorphous silica and largely crystalline hafnia", "design": {"dopant": "Hg", "codopant": "Cs", "share": 50}, "added_cations_1e14_per_cm2": {"Cs": 3.63, "Hg": 3.63}, "method": "Learned potentials made this structure. NEP89 quenched the two films, and PET-MAD relaxed them, and then, with every mass set to 25 u, melted the middle of the stack at 5000 K, held it at 3200 K for 4.5 ps, cooled it to 1400 K in 9 ps and then to 100 K, and relaxed it. r²SCAN at 500 eV (PAW, Γ point, dipole correction) then relaxed it for up to 12 steps, towards 0.12 eV/Å. Atoms tagged 0 stayed where the potentials put them, and those tagged 2 moved as one body. The undoped stacks' and crystalline oxides' values were calculated beforehand in the DFT code, with the same PAW files. A threshold shift is the vacuum step of a blank, which is the same stack with a layer of HfO₂, less this stack's.", "check_against_measurements": "This method missed its check: for six elements, differences between mean shifts were 0.32 V off, where 0.25 was allowed and predicting no change gives 0.44. That supports a large change's direction, and not its size. The other quantities are unchecked. No measured shift was compared for Cs. No measured shift was compared for Hg.", "limits": "There is no silicon channel, gate metal or fixed charge, and the layer was put at the interface by hand. The potentials have no explicit long-range electrostatics. PET-MAD's energies favour large dipoles more than r²SCAN's do, so it probably exaggerates differences between layers. The slab's free faces can set its gap. The melt's height is fixed by an assumed volume for each oxide, which the added thickness mostly repeats.", "note": "This is one small glass. Its step scatters from glass to glass by 0.6 to 1.2 V, depending on the layer, so only the mean of many is a prediction. A state's shares are as the DFT code divides it among the atoms, and another division would give other shares.", "zero_of_the_shifts": "The blank only adds HfO₂ to HfO₂, which should shift nothing, yet its vacuum step lies 0.26 ± 0.05 V from that of the stack with no layer, for an unknown cause. So the zero of these shifts is unsure by about that much, and those from the blank were mostly more negative than the measured ones.", "threshold_shift_of_all_cells_V": {"mean": -1.656, "standard_error": 0.107, "cells": 99, "mean_from_the_stack_with_no_layer": -1.392}, "r2SCAN": {"vacuum_step_hafnia_less_silica_eV": -1.704, "slab_gap_eV": 2.708, "highest_filled_state_shares": {"Si": 0.04, "O": 0.83, "Hf": 0.0, "Hg": 0.12, "Cs": 0.0}, "lowest_empty_state_shares": {"Si": 0.03, "O": 0.51, "Hf": 0.05, "Hg": 0.38, "Cs": 0.04}, "threshold_shift_V": 1.082, "largest_force_left_eV_per_angstrom": 0.076, "dopants": {"Cs": {"effective_coordination_number": 6.1, "oxygen_bond_angstrom": 3.069, "share_of_its_oxygens_on_Si": 0.92, "share_of_its_oxygens_on_Hf": 0.25}, "Hg": {"effective_coordination_number": 2.58, "oxygen_bond_angstrom": 2.092, "share_of_its_oxygens_on_Si": 0.83, "share_of_its_oxygens_on_Hf": 0.25}}, "Si_O_Si_bridges": 40, "oxygens_on_one_Si": 16, "O_O_bonds": 0}, "structure_from_the_learned_potentials": {"cell_angstrom": [10.5, 10.5, 30.0], "elements": "Si O O Si Si O O O O Si O O O Si O Si O Si O O O O Si O Si Si Si Si O O Si O O O Si Si Si Si O O O O Si O O O Si O O O O O O O O Si O O O O O O O O O Si O Si O Si O Si O O O Hf O O Hf O Hf Hf Hf O O Hf Hf O Hf O O O Hf O Hf O O O O O Hf Hf O O Hf O Hf O O O O O O Hf Hf O O Hf O O O O O Hf O Hf O O O Hf O Hf O O O Hf Hf O O Hf O O O O Hg O Cs O Cs O O Hg O Cs Hg Cs Hg O", "tags": "01111010111010101101110001110011001101001000010100111111110111100010000121221121212121122221121111212221221111211112212212112222221221121211212111111111111111", "positions_angstrom": [[6.169, 8.598, 8.545], [0.84, 10.386, 11.493], [9.866, 3.089, 9.973], [9.948, 9.924, 10.875], [7.191, 5.685, 17.332], [3.147, 6.063, 6.786], [1.121, 4.926, 10.854], [7.966, 6.501, 6.043], [5.49, 8.075, 9.897], [8.484, 8.542, 13.297], [9.621, 1.77, 14.544], [3.481, 0.656, 8.206], [5.896, 4.7, 17.402], [1.668, 5.991, 7.476], [8.035, 6.961, 13.035], [1.436, 3.488, 6.177], [3.175, 9.725, 12.711], [2.103, 0.358, 12.407], [7.749, 8.847, 8.737], [3.486, 2.306, 16.503], [5.006, 1.286, 10.227], [3.764, 5.575, 10.493], [9.06, 3.06, 6.523], [9.16, 4.525, 7.167], [2.323, 1.757, 8.394], [10.391, 3.98, 11.266], [2.637, 3.677, 16.021], [2.198, 6.152, 10.503], [2.502, 4.258, 5.164], [5.231, 5.897, 5.386], [8.831, 7.874, 9.391], [9.073, 4.847, 11.782], [0.892, 1.212, 8.915], [1.892, 6.64, 8.956], [7.904, 5.996, 11.704], [0.54, 2.248, 14.013], [6.396, 6.218, 6.53], [4.841, 5.142, 11.643], [6.425, 4.864, 7.467], [9.197, 1.808, 7.556], [7.109, 6.518, 15.951], [5.918, 7.503, 7.386], [6.14, 3.351, 6.89], [2.119, 2.193, 6.841], [5.834, 2.175, 7.96], [3.005, 2.834, 9.434], [3.899, 4.96, 5.813], [6.495, 5.242, 11.449], [10.445, 3.09, 5.582], [4.702, 3.563, 6.141], [4.179, 3.074, 18.971], [2.808, 1.62, 11.683], [2.077, 7.332, 11.54], [0.292, 3.069, 12.567], [4.544, 5.97, 12.969], [3.86, 2.37, 10.758], [4.656, 3.486, 11.607], [9.181, 0.625, 10.041], [7.493, 2.953, 6.008], [2.031, 4.338, 17.364], [8.152, 7.06, 10.571], [10.137, 8.698, 9.847], [1.489, 0.936, 13.785], [9.209, 6.753, 8.374], [0.376, 6.528, 6.556], [5.028, 0.92, 8.624], [8.855, 9.446, 11.978], [9.854, 1.72, 9.038], [5.696, 10.062, 8.124], [9.309, 6.097, 6.926], [1.32, 4.409, 7.537], [4.189, 1.833, 17.86], [7.298, 10.094, 23.018], [5.513, 8.7, 21.104], [2.044, 2.359, 24.784], [5.548, 3.73, 23.309], [7.298, 9.087, 19.251], [9.074, 8.714, 21.132], [3.8, 6.314, 24.411], [1.969, 8.68, 21.244], [2.047, 3.729, 23.311], [5.387, 9.787, 18.972], [9.047, 8.98, 23.311], [5.622, 6.185, 20.915], [5.55, 5.168, 24.835], [7.217, 2.164, 20.781], [0.244, 7.28, 20.701], [7.296, 7.568, 22.827], [0.3, 6.315, 24.411], [0.295, 7.567, 22.827], [9.047, 7.61, 24.784], [5.57, 1.031, 17.742], [1.982, 9.913, 19.672], [5.549, 10.419, 24.834], [1.91, 4.769, 19.308], [0.445, 0.672, 19.217], [0.28, 5.936, 19.104], [9.084, 3.421, 21.218], [2.045, 7.609, 24.786], [0.364, 8.658, 19.168], [2.047, 8.979, 23.312], [7.299, 6.315, 24.41], [3.792, 7.567, 22.828], [5.589, 0.938, 20.483], [0.298, 1.066, 24.409], [0.298, 10.093, 23.021], [0.282, 2.066, 20.686], [8.631, 4.934, 17.44], [2.118, 0.871, 21.099], [7.077, 6.327, 18.867], [0.294, 2.317, 22.825], [3.759, 5.733, 19.235], [1.371, 3.19, 15.06], [9.12, 4.688, 19.432], [7.25, 7.536, 20.666], [9.048, 10.418, 24.835], [3.791, 2.317, 22.825], [5.522, 4.749, 19.442], [0.299, 4.844, 23.022], [2.048, 10.418, 24.835], [2.142, 3.416, 20.967], [5.545, 2.36, 24.78], [7.309, 3.534, 19.361], [3.799, 7.228, 20.729], [2.05, 5.167, 24.836], [3.798, 1.066, 24.409], [9.045, 2.36, 24.78], [3.798, 4.843, 23.021], [5.545, 7.61, 24.783], [9.048, 3.731, 23.309], [5.435, 3.447, 21.193], [7.298, 1.066, 24.407], [3.797, 10.093, 23.021], [8.822, 0.983, 20.505], [3.643, 8.689, 19.305], [5.547, 8.981, 23.31], [3.804, 2.005, 20.765], [7.293, 2.319, 22.824], [3.38, 0.754, 18.844], [9.226, 9.949, 19.237], [9.049, 5.169, 24.835], [8.921, 6.197, 20.794], [7.299, 4.846, 23.019], [1.992, 6.199, 20.924], [9.581, 10.026, 15.635], [9.806, 8.493, 14.247], [9.993, 5.548, 14.973], [5.223, 8.822, 17.258], [7.384, 1.801, 12.233], [0.197, 3.416, 19.239], [8.844, 0.077, 17.43], [5.417, 5.679, 14.93], [3.503, 4.692, 15.173], [2.48, 7.575, 14.393], [6.294, 9.066, 15.651], [7.489, 2.405, 16.247], [4.024, 8.649, 11.146], [7.263, 9.411, 13.932]]}, "structure_after_r2SCAN": {"cell_angstrom": [10.5, 10.5, 30.0], "elements": "Si O O Si Si O O O O Si O O O Si O Si O Si O O O O Si O Si Si Si Si O O Si O O O Si Si Si Si O O O O Si O O O Si O O O O O O O O Si O O O O O O O O O Si O Si O Si O Si O O O Hf O O Hf O Hf Hf Hf O O Hf Hf O Hf O O O Hf O Hf O O O O O Hf Hf O O Hf O Hf O O O O O O Hf Hf O O Hf O O O O O Hf O Hf O O O Hf O Hf O O O Hf Hf O O Hf O O O O Hg O Cs O Cs O O Hg O Cs Hg Cs Hg O", "tags": "01111010111010101101110001110011001101001000010100111111110111100010000121221121212121122221121111212221221111211112212212112222221221121211212111111111111111", "positions_angstrom": [[6.169, 8.598, 8.545], [0.684, 10.368, 11.593], [9.808, 3.107, 9.925], [9.813, 9.909, 10.932], [6.477, 5.609, 17.398], [3.147, 6.063, 6.786], [1.01, 4.95, 10.879], [7.966, 6.501, 6.043], [5.418, 8.135, 9.889], [8.263, 8.556, 13.314], [9.263, 1.562, 14.374], [3.481, 0.656, 8.206], [5.164, 4.639, 17.441], [1.668, 5.991, 7.476], [7.912, 6.967, 13.014], [1.436, 3.488, 6.177], [3.06, 9.769, 12.75], [1.969, 0.394, 12.443], [7.749, 8.847, 8.737], [2.835, 2.35, 16.504], [4.956, 1.281, 10.23], [3.671, 5.526, 10.498], [9.06, 3.06, 6.523], [9.16, 4.525, 7.167], [2.323, 1.757, 8.394], [10.261, 3.996, 11.243], [1.952, 3.701, 16.072], [2.128, 6.147, 10.507], [2.502, 4.258, 5.164], [5.231, 5.897, 5.386], [8.774, 7.832, 9.416], [8.931, 4.848, 11.737], [0.892, 1.212, 8.915], [1.892, 6.64, 8.956], [7.762, 5.99, 11.7], [0.173, 2.181, 13.956], [6.396, 6.218, 6.53], [4.688, 5.094, 11.69], [6.425, 4.864, 7.467], [9.197, 1.808, 7.556], [6.461, 6.489, 16.052], [5.918, 7.503, 7.386], [6.14, 3.351, 6.89], [2.119, 2.193, 6.841], [5.834, 2.175, 7.96], [2.99, 2.85, 9.419], [3.899, 4.96, 5.813], [6.333, 5.255, 11.542], [10.445, 3.09, 5.582], [4.702, 3.563, 6.141], [3.396, 3.029, 19.016], [2.678, 1.594, 11.623], [2.036, 7.369, 11.494], [0.055, 3.016, 12.515], [4.254, 5.852, 13.012], [3.784, 2.339, 10.756], [4.549, 3.438, 11.652], [9.156, 0.616, 10.023], [7.493, 2.953, 6.008], [1.295, 4.306, 17.42], [7.976, 7.0, 10.51], [10.049, 8.631, 9.982], [1.338, 1.038, 13.79], [9.209, 6.753, 8.374], [0.376, 6.528, 6.556], [5.028, 0.92, 8.624], [8.655, 9.471, 12.004], [9.854, 1.72, 9.038], [5.696, 10.062, 8.124], [9.309, 6.097, 6.926], [1.32, 4.409, 7.537], [3.455, 1.817, 17.876], [6.504, 10.012, 23.052], [4.721, 8.621, 21.162], [1.25, 2.276, 24.818], [4.754, 3.648, 23.343], [6.513, 9.04, 19.299], [8.301, 8.659, 21.158], [3.006, 6.231, 24.446], [1.205, 8.622, 21.252], [1.254, 3.646, 23.345], [4.632, 9.749, 18.889], [8.253, 8.898, 23.345], [4.847, 6.125, 20.948], [4.757, 5.086, 24.869], [6.415, 2.082, 20.817], [-0.534, 7.222, 20.733], [6.502, 7.486, 22.861], [-0.494, 6.233, 24.446], [-0.499, 7.485, 22.861], [8.254, 7.527, 24.818], [4.859, 1.046, 17.777], [1.221, 9.851, 19.668], [4.756, 10.336, 24.868], [1.133, 4.711, 19.367], [-0.338, 0.6, 19.254], [-0.508, 5.868, 19.151], [8.304, 3.34, 21.258], [1.251, 7.526, 24.82], [-0.404, 8.588, 19.182], [1.253, 8.897, 23.347], [6.506, 6.232, 24.445], [2.999, 7.485, 22.862], [4.791, 0.868, 20.488], [-0.496, 0.983, 24.443], [-0.496, 10.01, 23.055], [-0.504, 1.992, 20.715], [7.879, 4.798, 17.52], [1.357, 0.794, 21.099], [6.34, 6.248, 18.929], [-0.5, 2.234, 22.859], [2.985, 5.688, 19.282], [0.718, 3.191, 15.117], [8.335, 4.621, 19.519], [6.461, 7.483, 20.71], [8.254, 10.336, 24.869], [2.997, 2.234, 22.859], [4.744, 4.692, 19.482], [-0.494, 4.762, 23.056], [1.255, 10.335, 24.869], [1.36, 3.346, 21.012], [4.751, 2.277, 24.814], [6.518, 3.477, 19.435], [3.03, 7.19, 20.752], [1.257, 5.084, 24.87], [3.004, 0.983, 24.444], [8.251, 2.277, 24.814], [3.004, 4.761, 23.055], [4.752, 7.527, 24.817], [8.254, 3.648, 23.343], [4.639, 3.378, 21.234], [6.505, 0.984, 24.442], [3.003, 10.01, 23.055], [8.022, 0.928, 20.491], [2.905, 8.644, 19.284], [4.753, 8.898, 23.344], [3.025, 1.939, 20.798], [6.5, 2.237, 22.858], [2.605, 0.705, 18.779], [8.451, 9.87, 19.256], [8.255, 5.086, 24.869], [8.141, 6.141, 20.864], [6.505, 4.763, 23.053], [1.214, 6.142, 20.959], [9.124, 10.019, 15.719], [9.552, 8.545, 14.31], [9.54, 5.683, 15.4], [4.642, 8.857, 17.149], [7.264, 1.814, 12.135], [-0.576, 3.352, 19.287], [8.091, -0.051, 17.42], [4.743, 5.576, 15.072], [2.759, 4.79, 15.251], [2.011, 7.617, 14.283], [5.87, 8.995, 15.613], [6.904, 2.306, 16.143], [3.955, 8.726, 11.157], [6.98, 9.326, 13.958]]}, "run_times": ["melt and quench of 2 cells with the learned potential PET-MAD, 64 runs (158 atoms): 2,548 to 8,130 s each on 4 vCPUs (AMD EPYC, Intel Xeon).", "r²SCAN relaxation, 119 runs (158 atoms): 164 to 1,508 s each on 16 vCPUs (AMD EPYC, Intel Xeon).", "HSE06 single point, 3 runs (158 atoms): 474 to 675 s each on 16 vCPUs (AMD EPYC)."]}